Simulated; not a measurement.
{"formula": "ZnBe2Se3", "space_group": "Cc", "property": "point defect", "of": {"defect": "Li on Be's site", "site": ["Be", "4a", 0.002, 0.2543, 0.502]}, "method": {"name": "HSE06 supercell at one k-point, with the atoms held where r²SCAN left them after a search in PBEsol, and corrected for its size", "program": "VASP 6.6.1, with our DFT code for the band gap and the permittivities, and pydefect 0.10.1 for the correction", "known_error": "Only two deep acceptors' levels were checked, which were 0.06 and 0.13 eV deeper than measured."}, "notes": ["Charges from +1 to −1 were calculated, in a supercell of 48 atoms whose images lie 9.9 Å apart. There, at one mean-value k-point, away from Γ, VASP relaxed nine defect structures with PBEsol, and then, with r²SCAN, the best at each charge that the defect held. A relaxation stops, often at its first step in the second functional, once it is predicted to gain under 4 meV more in the first or 8 meV in the second, and that gain is counted. One that runs out of steps may have up to 50 meV left. The size correction (after Kumagai and Oba) uses a static permittivity of 8.2 to 8.3 by axis. Of two sites it is on the one that is lowest at a charge of −1, by 0.09 eV in PBEsol. Its other charges were started only there, and on another site its levels may differ.", "Only the nearest neighbours are listed, so longer bonds may be left out.", "The remaining notes are on the crystal's structure and ground state.", "The gap in r²SCAN is typically 20 to 30% too narrow, by our tests."], "caution": "Some of these results are doubtful; see the notes after them.", "structure": {"cell": {"a": 6.517, "b": 11.322, "c": 6.505, "beta": 109.1}, "sites": [["Zn", "4a", 0, 0.0863, 0], ["Be", "4a", -0.0002, 0.4167, 0.0014], ["Be", "4a", 0.002, 0.2543, 0.502], ["Se", "4a", 0.1047, 0.4183, 0.3682], ["Se", "4a", 0.1349, 0.2621, 0.8701], ["Se", "4a", 0.1394, 0.0951, 0.3934]], "relaxed_in": "r²SCAN", "starting_structure": "a calculated one from the Alexandria database"}, "values": {"host_band_gap_eV": 3.53, "stable_charges": [0, -1], "transition_levels": [{"charges": "0/-1", "above_valence_band_eV": 0.1, "below_conduction_band_eV": 3.43, "kind": "shallow acceptor"}]}, "ground_state": {"method": "r²SCAN", "program": "our DFT code", "energy_above_hull_meV_per_atom": 14, "magnetic_order": "none"}, "notes_on_the_results": {"notes": ["VASP then ran HSE06 on two of the defect's structures and on the perfect cell, with the atoms held. Those are the states that were stable in r²SCAN or might become so, and the hybrid hasn't tested any other charge. The valence-band top is the perfect cell's highest level, moved by r²SCAN's step from its k-point to the true top, and the gap of 3.5 eV is HSE06's by our DFT code.", "As the Fermi level rises through the gap, the defect's charge goes from 0 to −1. (0/−1) is shallow: no deeper state of its hole was found, and a hydrogen-like model with a calculated band mass of 0.51 free-electron masses binds it by roughly 0.1 eV. No positive state was found to be stable in the gap.", "Counting from the valence-band top, the study from r²SCAN's energies, in the same gap, has (0/−1) shallow, about 0.1 eV from the valence-band top by a hydrogen-like model.", "At a charge of −1, it has 4 Se at 2.40 Å, where Be had 4 Se at 2.23 to 2.27 Å.", "In HSE06 some of the charge is in a band at a charge of 0, so that state is left out.", "These further numbers aren't settled. A state at a charge of 0 isn't counted, since some of the charge is in a band. If it is counted, then by HSE06's own states, at 0 and −1, (0/−1) lies 0.34 eV above the valence-band top. The energy of so spread a hole depends on the cell. At its one k-point, the perfect crystal's highest filled level lies 0.09 eV below the valence-band top, and the hole gains up to 0.14 eV by exchange with itself.", "A shallow level's depth isn't the hybrid's own, since the model takes its mass and permittivity from the study in r²SCAN. HSE06 often makes so wide a gap too narrow, by a few tenths of an eV or, in the widest, by over 2 eV, so levels may lie further from one edge or both than is given, and one just inside the true gap may be missed."]}, "run_times": {"this_property": ["Our DFT code, r²SCAN single point (12 atoms, 36 k-points): 9 s on 4 vCPUs (Intel Xeon 6975P-C).", "Our DFT code, HSE06 single point with band energies (12 atoms, 3×3×3 k-mesh, bands at 3 k-points): 64 s on 16 vCPUs (Intel Xeon Platinum 8488C).", "Our DFT code, r²SCAN single point with band energies (12 atoms, 100 k-points, bands at 4 k-points): 15 s on 4 vCPUs (AMD EPYC 9R14).", "Our DFT code, r²SCAN DFPT Γ-point phonons, permittivity and Born charges with their ground state (12 atoms, 36 k-points, further k-points of its own for the field's response): 31 s on 16 vCPUs (AMD EPYC).", "pydefect, finite-size charge corrections, 9 runs: 2 s each on 4 vCPUs, summing to 18 s.", "Its runs, timed or not, include those on the perfect crystal, and the semilocal search for the defect's structures."]}}